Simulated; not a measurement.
{"formula": "Zn2V2O7", "space_group": "C2/c", "property": "lattice thermal conductivity", "of": {"temperature_K": 600}, "method": {"name": "the phonons' Boltzmann equation with three-phonon, four-phonon and isotope scattering, and wave-like tunnelling between branches, on forces from r²SCAN", "program": "The DFT code, phono3py 4.13 and FourPhonon 1.3, with our own scripts for the force constants", "known_error": "In our tests near 300 K, some in PBEsol, crystals that were too anharmonic for this method or had imaginary modes came out at 0.3 to 4 times the measured value."}, "notes": ["The crystal is taken as perfectly ordered, and any mixing of its elements on one kind of site, as in a solid solution, would usually lower the conductivity, and greatly if their masses differ widely.", "Wavevectors q are in the reciprocal axes of the conventional cell.", "The remaining notes are on the crystal's structure and ground state.", "In our tests on thirteen oxides of pentavalent V, the gap in r²SCAN was from 13% narrower than the measured one to 30% wider, and more often wider."], "caution": "Some of these results are doubtful; see the notes after them.", "structure": {"cell": {"a": 7.47, "b": 8.262, "c": 10.1, "beta": 111.62}, "sites": [["Zn", "8f", 0.1773, 0.0744, 0.4791], ["V", "8f", 0.2436, 0.255, 0.7936], ["O", "4e", 0, 0.6879, 0.25], ["O", "8f", 0.1108, 0.096, 0.105], ["O", "8f", 0.2156, 0.2703, 0.3618], ["O", "8f", 0.2169, 0.4163, 0.1143]], "relaxed_in": "r²SCAN", "starting_structure": "a calculated one from the Materials Project"}, "values": {"conductivity_W_per_m_K": null}, "ground_state": {"method": "r²SCAN", "program": "dft", "energy_above_hull_meV_per_atom": 0, "magnetic_order": "none"}, "notes_on_the_results": {"notes": ["The conductivity isn't settled, since at 600 K the calculated widths of its phonons are on average 10.2% of their frequencies, and we trust this perturbation theory only up to 8%. Without four-phonon scattering, whose calculated rates are unsure once they are so high, the mean width would be 6.1%. The fitted force constants give no imaginary phonon.", "The solution itself came to 1.55 W/(m K), as a mean over directions. That and the figures below may be far off, and count as no values. In our tests, crystals that were too anharmonic mostly came out at 0.4 to 0.9 times their measured conductivities, but CuI at 4 times. The force constants were fitted to the forces in 70 randomly displaced supercells, with Born charges found by perturbation theory with r²SCAN.", "By direction, the solution came to 1.48 W/(m K) along a, 1.41 along b and 1.75 along c.", "The heat capacity is 2.86 MJ/(m³ K). In displacements as large as classical thermal motion's, the cubic forces are 22% of the harmonic ones. The strongest bonds set that figure, which says little of a loosely held atom. Over all the modes, most of which carry little heat, the phonons' widths are on average 10.2% of their frequencies, and would be 6.1% without four-phonon scattering. Four-phonon collisions make 35% of the scattering of those that carry the heat.", "Half of the heat is carried by phonons below 46 cm⁻¹, and nine tenths below 398, in a spectrum that reaches 995 and whose widest gap runs from 538 to 685. Half is carried by free paths of over 5.1 nm, in modes that hold 0.52% of the heat capacity. Half is carried by phonons that are faster than 2.5 km/s, and half by those that live longer than 2.0 ps. These medians follow whichever modes still carry the heat, so more scattering can raise them.", "By frequency, in steps of 100 cm⁻¹ from zero, the shares of the heat are 67, 13, 6, 4, 1, 0, 0, 3 and 4%, with 1% above 900. By branch, counted from the lowest at each wavevector, the first 6 carry 26, 26, 10, 2, 1 and 1%, and the other 60 together 34%.", "These are the 8 modes with the largest shares of the heat on this mesh of 250 wavevectors, each with its number of equivalent wavevectors, its frequency, speed and lifetime, and their joint share: branch 1 at q = (0, 0, 1/5), ×2, 20 cm⁻¹, 3.0 km/s, 34 ps, 6.8%; branch 1 at q = (1/5, 0, 0), ×2, 24 cm⁻¹, 2.5 km/s, 26 ps, 4.8%; branch 2 at q = (1/5, 0, 0), ×2, 24 cm⁻¹, 2.6 km/s, 18 ps, 3.6%; branch 2 at q = (0, 0, 1/5), ×2, 24 cm⁻¹, 3.3 km/s, 12 ps, 3.2%; branch 3 at q = (0, 0, 1/5), ×2, 40 cm⁻¹, 5.4 km/s, 4.5 ps, 3.1%; branch 2 at q = (1/5, 1/5, −1/5), ×4, 38 cm⁻¹, 3.0 km/s, 6.0 ps, 2.6%; branch 2 at q = (0, 1/5, 1/5), ×4, 32 cm⁻¹, 3.0 km/s, 6.1 ps, 2.5%; branch 1 at q = (0, 1/5, 0), ×2, 19 cm⁻¹, 2.4 km/s, 14 ps, 2.4%. The modes nearest Γ also stand for the longer waves that the mesh misses, so their shares, and those of the lowest frequencies, depend on the mesh. The four-phonon rates are sampled at random, so the lifetime and share of a mode that is scattered mostly that way can be far off.", "It would be 40% higher without four-phonon scattering, the same with one isotope of each element, and the same by relaxation times. Tunnelling between modes gives 52% of it, or 0.80 W/(m K), which is left out of the shares of the heat above. Tunnelling isn't calculated again for any figure in grains, with one isotope or without four-phonon scattering. Our own correction for the longest sound waves, which phono3py's mesh samples poorly, gives 8% of the conductivity. In grains of 100 nm, whose walls scatter every phonon, it is 1.44 W/(m K), or 93% as much.", "At 600 K its phonons are strongly damped. Heat then also shifts their frequencies, which is left out, and can change the value by a third or more.", "A separate calculation of its harmonic spectrum, by frozen waves, found no imaginary mode at its own wavevectors."]}, "run_times": {"this_property": ["Drawing of randomly displaced supercells: 2 s on 4 vCPUs (AMD EPYC).", "r²SCAN single point, 60 runs: from 7 s (66 atoms, 6 k-points) to 31 s (110 atoms, 2×2×2 k-mesh) on 16 vCPUs (AMD EPYC), summing to 13 min.", "r²SCAN single point, 14 runs: from 14 s (110 atoms, 1 k-point) to 20 s (66 atoms, 4 k-points) on 4 vCPUs (AMD EPYC), summing to 4.1 min.", "r²SCAN DFPT permittivity and Born charges with their ground state (22 atoms, 48 k-points, 48-point k-mesh for the density and further k-points of its own for the field's response): 16 s on 16 vCPUs (AMD EPYC).", "phono3py and FourPhonon, phonon Boltzmann transport with three-phonon scattering and randomly sampled four-phonon processes, after a fit of force constants to given forces (22 atoms, 250 three-phonon q-points): 6.5 min on 16 vCPUs (AMD EPYC).", "Together these used 5.6 vCPU-hours."]}}